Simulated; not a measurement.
{"material": "amorphous SiO₂/largely crystalline HfO₂ with an oxide layer of 75% V and 25% Ta", "family": "dipole layers between amorphous silica and largely crystalline hafnia", "design": {"dopant": "Ta", "codopant": "V", "share": 75}, "added_cations_1e14_per_cm2": {"Ta": 1.81, "V": 5.44}, "method": "Learned potentials made this structure. NEP89 quenched the two films, and PET-MAD relaxed them, and then, with every mass set to 25 u, melted the middle of the stack at 5000 K, held it at 3200 K for 4.5 ps, cooled it to 1400 K in 9 ps and then to 100 K, and relaxed it. r²SCAN at 500 eV (PAW, Γ point, dipole correction) then relaxed it for up to 12 steps, towards 0.12 eV/Å. Atoms tagged 0 stayed where the potentials put them, and those tagged 2 moved as one body. The undoped stacks' and crystalline oxides' values were calculated beforehand in the DFT code, with the same PAW files. A threshold shift is the vacuum step of a blank, which is the same stack with a layer of HfO₂, less this stack's.", "check_against_measurements": "This method missed its check: for six elements, differences between mean shifts were 0.32 V off, where 0.25 was allowed and predicting no change gives 0.44. That supports a large change's direction, and not its size. The other quantities are unchecked. No measured shift was compared for V.", "limits": "There is no silicon channel, gate metal or fixed charge, and the layer was put at the interface by hand. The potentials have no explicit long-range electrostatics. PET-MAD's energies favour large dipoles more than r²SCAN's do, so it probably exaggerates differences between layers. The slab's free faces can set its gap. The melt's height is fixed by an assumed volume for each oxide, which the added thickness mostly repeats.", "note": "This is one small glass. Its step scatters from glass to glass by 0.6 to 1.2 V, depending on the layer, so only the mean of many is a prediction. A state's shares are as the DFT code divides it among the atoms, and another division would give other shares.", "zero_of_the_shifts": "The blank only adds HfO₂ to HfO₂, which should shift nothing, yet its vacuum step lies 0.26 ± 0.05 V from that of the stack with no layer, for an unknown cause. So the zero of these shifts is unsure by about that much, and those from the blank were mostly more negative than the measured ones.", "threshold_shift_of_all_cells_V": {"mean": -0.383, "standard_error": 0.068, "cells": 124, "mean_from_the_stack_with_no_layer": -0.123}, "r2SCAN": {"vacuum_step_hafnia_less_silica_eV": -1.499, "slab_gap_eV": 2.299, "highest_filled_state_shares": {"O": 0.95, "Si": 0.0, "Hf": 0.05, "V": 0.0, "Ta": 0.0}, "lowest_empty_state_shares": {"O": 0.26, "Si": 0.01, "Hf": 0.0, "V": 0.7, "Ta": 0.02}, "threshold_shift_V": -0.445, "largest_force_left_eV_per_angstrom": 0.11, "dopants": {"Ta": {"effective_coordination_number": 4.95, "oxygen_bond_angstrom": 1.943, "share_of_its_oxygens_on_Si": 0.09, "share_of_its_oxygens_on_Hf": 0.64}, "V": {"effective_coordination_number": 3.91, "oxygen_bond_angstrom": 1.723, "share_of_its_oxygens_on_Si": 0.35, "share_of_its_oxygens_on_Hf": 0.35}}, "Si_O_Si_bridges": 43, "oxygens_on_one_Si": 10, "O_O_bonds": 0}, "structure_from_the_learned_potentials": {"cell_angstrom": [10.5, 10.5, 30.0], "elements": "O O O O O Si Si O Si Si Si Si O O O O O O Si O O O Si O Si Si O Si Si O O O O O O Si O O O O Si O O O O Si Si Si O O O Si Si Si O O O O O O O Si O O O Si O O Si Si O O Hf Hf O Hf Hf O Hf O O O O O Hf O O O O Hf O O Hf Hf Hf Hf Hf O Hf O O Hf Hf O O O O O O O O Hf O O Hf O Hf O O O O O Hf O O Hf O O O O O Hf O O O O Hf O Hf O O O Hf O V O O O O O O O O O O V O O O O V O O V O V O V Ta O Ta O", "tags": "1110001010101101001111000100110001011100111010110101001111011100011100002121211222111211111221211111222121112222222222212111111221222111211212221111111111111111111111111111", "positions_angstrom": [[7.458, 0.401, 10.089], [1.582, 7.459, 10.129], [10.106, 7.949, 12.93], [3.056, 2.138, 5.324], [9.836, 2.84, 7.617], [6.588, 8.017, 8.574], [9.4, 7.94, 11.446], [6.633, 6.939, 7.369], [2.866, 8.204, 9.43], [5.746, 5.693, 6.881], [7.651, 4.714, 13.138], [9.728, 3.36, 6.062], [9.546, 9.253, 10.452], [3.711, 5.011, 14.839], [7.892, 8.933, 8.419], [2.972, 2.474, 10.761], [4.562, 0.267, 6.491], [6.863, 2.815, 7.557], [6.61, 6.838, 11.465], [1.335, 4.623, 10.683], [7.031, 5.303, 11.755], [6.348, 7.167, 9.912], [1.737, 2.535, 6.158], [1.404, 1.349, 7.234], [3.181, 6.99, 6.737], [0.755, 6.037, 10.077], [0.522, 5.616, 8.566], [4.098, 9.515, 7.358], [9.535, 7.028, 14.163], [5.411, 1.447, 11.767], [2.936, 9.624, 8.51], [5.341, 8.984, 8.247], [10.031, 4.957, 6.188], [1.291, 4.464, 14.178], [1.696, 6.51, 6.336], [1.405, 2.967, 10.786], [5.868, 9.542, 11.793], [5.271, 7.168, 12.338], [3.284, 7.019, 8.372], [5.412, 4.876, 8.243], [4.52, 2.674, 11.207], [0.612, 2.032, 9.68], [6.436, 4.694, 14.245], [1.871, 3.975, 6.926], [4.802, 2.619, 15.035], [6.883, 3.196, 5.962], [4.576, 8.63, 12.082], [2.84, 8.72, 14.638], [3.531, 8.483, 6.235], [8.87, 5.646, 13.63], [0.426, 2.668, 5.202], [6.65, 0.415, 11.529], [5.512, 3.273, 8.357], [0.095, 1.511, 8.189], [9.859, 6.539, 10.74], [7.85, 7.788, 11.867], [3.747, 8.556, 10.716], [3.637, 9.162, 13.292], [6.562, 4.777, 5.832], [8.161, 3.208, 12.931], [0.754, 2.681, 12.244], [8.631, 10.045, 9.311], [9.449, 0.382, 8.092], [4.343, 6.039, 6.157], [8.344, 2.953, 5.354], [8.25, 1.752, 13.684], [5.419, 3.025, 9.92], [7.831, 0.633, 12.6], [0.892, 5.282, 7.028], [4.426, 1.811, 6.115], [4.299, 2.592, 7.538], [5.72, 2.302, 5.267], [7.417, 1.841, 24.368], [0.596, 3.128, 20.58], [2.164, 0.697, 24.788], [0.586, 7.833, 20.605], [3.917, 1.848, 24.368], [5.623, 9.535, 21.13], [9.053, 10.442, 19.239], [2.161, 5.951, 24.796], [0.414, 3.101, 22.789], [9.164, 8.391, 24.737], [4.013, 6.738, 17.863], [0.433, 9.26, 19.213], [3.872, 3.043, 20.642], [5.669, 0.697, 24.791], [6.521, 7.077, 16.853], [1.882, 8.096, 17.418], [9.151, 8.844, 17.482], [7.236, 3.128, 20.73], [7.742, 1.465, 19.629], [0.412, 5.626, 22.981], [3.912, 7.101, 24.365], [0.586, 9.699, 16.885], [9.165, 9.758, 23.259], [5.886, 5.754, 18.42], [7.398, 8.126, 20.616], [5.622, 4.256, 21.256], [9.071, 5.487, 19.31], [9.896, 3.568, 18.696], [9.162, 5.949, 24.798], [0.414, 1.844, 24.368], [5.666, 9.762, 23.262], [5.632, 1.853, 20.906], [5.664, 5.953, 24.795], [2.169, 1.889, 21.104], [7.201, 9.504, 19.147], [2.182, 4.437, 21.168], [7.417, 0.376, 22.97], [5.664, 3.139, 24.742], [9.165, 3.136, 24.751], [2.164, 9.765, 23.259], [2.161, 8.392, 24.731], [0.413, 8.352, 22.778], [7.415, 7.098, 24.368], [0.413, 0.379, 22.973], [9.164, 4.508, 23.276], [7.424, 3.099, 22.789], [5.66, 8.393, 24.737], [1.89, 0.332, 17.677], [3.915, 8.353, 22.779], [7.216, 1.66, 14.9], [4.052, 8.152, 20.735], [2.228, 9.41, 21.106], [5.919, 1.282, 17.565], [1.994, 0.416, 19.689], [2.522, 6.974, 20.185], [7.419, 8.348, 22.781], [3.913, 5.625, 22.982], [0.084, 1.25, 19.946], [3.918, 0.379, 22.975], [5.664, 4.513, 23.273], [2.166, 3.138, 24.743], [0.269, 3.067, 16.035], [9.199, 4.122, 21.075], [1.975, 5.379, 16.888], [0.412, 7.1, 24.365], [5.587, 6.994, 20.299], [5.731, 0.484, 19.462], [9.163, 0.692, 24.789], [9.023, 9.528, 21.074], [7.416, 5.625, 22.981], [2.161, 4.512, 23.272], [3.916, 3.101, 22.786], [9.714, 2.635, 17.22], [8.491, 7.777, 15.142], [1.481, 9.463, 15.088], [4.066, 9.257, 18.918], [9.224, 6.967, 20.809], [9.786, 1.541, 14.17], [8.161, 3.101, 16.748], [1.874, 3.554, 18.934], [9.742, 0.851, 17.372], [2.6, 7.123, 14.467], [9.064, 6.001, 17.19], [3.523, 8.329, 17.493], [0.26, 6.619, 15.163], [7.272, 4.439, 19.212], [0.546, 6.033, 19.336], [5.763, 4.241, 17.054], [8.201, 7.409, 16.889], [4.458, 3.787, 12.399], [3.83, 1.334, 19.377], [1.765, 5.726, 15.195], [7.649, 6.92, 18.946], [0.739, 2.616, 14.027], [2.006, 1.777, 14.378], [4.782, 4.046, 14.114], [2.374, 5.333, 18.827], [4.152, 4.668, 19.229], [6.302, 2.587, 16.358], [3.941, 8.887, 15.905]]}, "structure_after_r2SCAN": {"cell_angstrom": [10.5, 10.5, 30.0], "elements": "O O O O O Si Si O Si Si Si Si O O O O O O Si O O O Si O Si Si O Si Si O O O O O O Si O O O O Si O O O O Si Si Si O O O Si Si Si O O O O O O O Si O O O Si O O Si Si O O Hf Hf O Hf Hf O Hf O O O O O Hf O O O O Hf O O Hf Hf Hf Hf Hf O Hf O O Hf Hf O O O O O O O O Hf O O Hf O Hf O O O O O Hf O O Hf O O O O O Hf O O O O Hf O Hf O O O Hf O V O O O O O O O O O O V O O O O V O O V O V O V Ta O Ta O", "tags": "1110001010101101001111000100110001011100111010110101001111011100011100002121211222111211111221211111222121112222222222212111111221222111211212221111111111111111111111111111", "positions_angstrom": [[7.544, 0.457, 10.055], [1.61, 7.472, 10.132], [10.298, 7.969, 12.841], [3.056, 2.138, 5.324], [9.836, 2.84, 7.617], [6.588, 8.017, 8.574], [9.514, 7.939, 11.404], [6.633, 6.939, 7.369], [2.891, 8.205, 9.428], [5.746, 5.693, 6.881], [7.895, 4.706, 13.05], [9.728, 3.36, 6.062], [9.609, 9.238, 10.393], [4.011, 5.117, 14.82], [7.892, 8.933, 8.419], [3.056, 2.436, 10.776], [4.562, 0.267, 6.491], [6.863, 2.815, 7.557], [6.744, 6.852, 11.462], [1.478, 4.63, 10.618], [7.193, 5.32, 11.721], [6.432, 7.165, 9.916], [1.737, 2.535, 6.158], [1.404, 1.349, 7.234], [3.181, 6.99, 6.737], [0.82, 6.028, 10.064], [0.522, 5.616, 8.566], [4.098, 9.515, 7.358], [9.783, 7.016, 14.071], [5.54, 1.476, 11.798], [2.936, 9.624, 8.51], [5.341, 8.984, 8.247], [10.031, 4.957, 6.188], [1.637, 4.47, 14.066], [1.696, 6.51, 6.336], [1.501, 2.973, 10.745], [5.985, 9.552, 11.65], [5.412, 7.197, 12.333], [3.284, 7.019, 8.372], [5.412, 4.876, 8.243], [4.602, 2.664, 11.221], [0.665, 2.046, 9.663], [6.711, 4.651, 14.194], [1.871, 3.975, 6.926], [5.004, 2.684, 14.979], [6.883, 3.196, 5.962], [4.712, 8.64, 12.005], [3.068, 8.754, 14.534], [3.531, 8.483, 6.235], [9.127, 5.624, 13.54], [0.426, 2.668, 5.202], [6.765, 0.441, 11.502], [5.512, 3.273, 8.357], [0.095, 1.511, 8.189], [9.92, 6.505, 10.732], [7.977, 7.802, 11.877], [3.836, 8.497, 10.677], [3.807, 9.259, 13.187], [6.562, 4.777, 5.832], [8.4, 3.203, 12.795], [0.844, 2.748, 12.204], [8.66, 10.035, 9.291], [9.449, 0.382, 8.092], [4.343, 6.039, 6.157], [8.344, 2.953, 5.354], [8.471, 1.762, 13.582], [5.466, 3.011, 9.914], [7.977, 0.616, 12.553], [0.892, 5.282, 7.028], [4.426, 1.811, 6.115], [4.299, 2.592, 7.538], [5.72, 2.302, 5.267], [7.764, 1.943, 24.242], [0.932, 3.212, 20.462], [2.511, 0.8, 24.661], [0.914, 7.94, 20.481], [4.264, 1.95, 24.241], [5.957, 9.637, 21.008], [9.377, 10.551, 19.134], [2.508, 6.053, 24.669], [0.761, 3.203, 22.662], [9.511, 8.493, 24.61], [4.313, 6.789, 17.745], [0.754, 9.349, 19.063], [4.22, 3.135, 20.527], [6.016, 0.799, 24.664], [6.792, 7.195, 16.805], [2.212, 8.179, 17.315], [9.448, 8.923, 17.339], [7.582, 3.23, 20.609], [8.078, 1.563, 19.516], [0.759, 5.728, 22.854], [4.259, 7.203, 24.239], [0.884, 9.774, 16.803], [9.512, 9.861, 23.132], [6.199, 5.839, 18.345], [7.728, 8.224, 20.502], [5.977, 4.361, 21.124], [9.401, 5.594, 19.191], [10.219, 3.666, 18.55], [9.509, 6.051, 24.672], [0.76, 1.946, 24.242], [6.013, 9.864, 23.136], [5.978, 1.957, 20.789], [6.011, 6.055, 24.668], [2.509, 1.99, 20.975], [7.539, 9.598, 19.036], [2.515, 4.538, 21.027], [7.764, 0.478, 22.844], [6.011, 3.242, 24.616], [9.512, 3.238, 24.624], [2.51, 9.867, 23.132], [2.508, 8.494, 24.605], [0.76, 8.454, 22.652], [7.762, 7.2, 24.241], [0.76, 0.481, 22.846], [9.511, 4.61, 23.149], [7.771, 3.201, 22.663], [6.007, 8.496, 24.611], [2.195, 0.436, 17.541], [4.262, 8.455, 22.653], [7.445, 1.735, 14.806], [4.376, 8.261, 20.61], [2.562, 9.517, 20.972], [6.227, 1.37, 17.464], [2.34, 0.523, 19.548], [2.854, 7.074, 20.081], [7.766, 8.45, 22.654], [4.26, 5.728, 22.856], [0.423, 1.348, 19.824], [4.265, 0.481, 22.848], [6.011, 4.616, 23.146], [2.513, 3.241, 24.616], [0.516, 3.164, 15.874], [9.543, 4.219, 20.946], [2.256, 5.466, 16.785], [0.759, 7.202, 24.238], [5.91, 7.099, 20.194], [6.071, 0.579, 19.36], [9.51, 0.794, 24.662], [9.378, 9.629, 20.952], [7.763, 5.727, 22.855], [2.508, 4.614, 23.145], [4.263, 3.203, 22.659], [9.987, 2.733, 17.098], [8.731, 7.776, 15.032], [1.713, 9.482, 14.997], [4.393, 9.344, 18.781], [9.562, 7.076, 20.697], [9.996, 1.543, 14.089], [8.431, 3.187, 16.641], [2.191, 3.632, 18.802], [10.051, 0.965, 17.274], [2.846, 7.16, 14.326], [9.355, 6.087, 17.089], [3.851, 8.386, 17.37], [0.522, 6.615, 15.044], [7.614, 4.531, 19.088], [0.876, 6.141, 19.22], [6.051, 4.33, 16.968], [8.483, 7.495, 16.788], [4.568, 3.817, 12.378], [4.173, 1.428, 19.268], [2.053, 5.754, 15.084], [7.97, 7.012, 18.858], [0.954, 2.643, 13.974], [2.219, 1.764, 14.242], [5.013, 4.105, 14.06], [2.686, 5.41, 18.732], [4.472, 4.764, 19.14], [6.559, 2.678, 16.254], [4.209, 8.911, 15.758]]}, "run_times": ["melt and quench of 2 cells with the learned potential PET-MAD, 64 runs (172 atoms): 4,335 to 5,712 s each on 4 vCPUs (AMD EPYC).", "r²SCAN relaxation, 128 runs (172 atoms): 114 to 1,247 s each on 16 vCPUs (AMD EPYC, Intel Xeon).", "HSE06 single point, 4 runs (172 atoms): 740 to 2,369 s each on 16 vCPUs (AMD EPYC, Intel Xeon)."]}